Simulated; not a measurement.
{"formula": "LaNiCuGaSn", "space_group": "P4/nmm", "property": "orbital make-up of the electronic states", "method": {"name": "r²SCAN, with Löwdin's projections of the states", "program": "our DFT code", "known_error": "In our tests on 61 crystals, our DFT code and VASP agreed within 0.05 eV on a centre and 1 point on a share nine times in ten, but another choice of orbitals often changes a share by 10 to 60% of itself, and typically moves a centre by 0.1 eV, or by 0.3 for an early metal's d and 0.7 for a metal's p."}, "notes": ["Our DFT code projects the states on free atoms' orbitals, made orthogonal by Löwdin's method, and our own script averages over energy, so counts and shares are approximate.", "A shell's centre is the mean energy of the middle 80% of its filled states, over all its element's atoms, and its marks are the means around their 10% and 90% points. Its count includes its share of the bonds, so a formally empty shell has one too.", "Energies are from the Fermi level, and states are counted down to −12 eV, or −17 for La 5d, Ga 4s, Ga 4p, Sn 5s and Sn 5p. A shell may have gaps between its marks, so its centre is a mean and needn't be a level. Weight in a distant band can pull a mark far out, and the centre too.", "Densities of states are of both spins, and are converged to about 5%, except beside narrow peaks and in dips. Those at the Fermi level are averaged over about 0.1 eV, so beside a steep edge they take in its tail.", "The rest of the states lies in shells that aren't named, such as most elements' outer s, or in no orbital, as between the atoms. Most metals' empty p shells aren't projected on, so their neighbours' counts and shares take in part of that weight.", "The d shell of La is wide enough to take in part of the neighbours' states, so its weight in the filled states and at the Fermi level can be too high.", "The f shell of La is empty in the free atom, so its count is mixed in from other states, and its weight in the filled states and at the Fermi level depends much on the projection.", "These states are calculated without spin–orbit coupling, which would split Sn 5p."], "values": {"filled_shells": {"La 5d": {"electrons_per_atom": 2.2, "centre_eV": -2.38, "lower_mark_eV": -7.0, "upper_mark_eV": -0.3}, "La 4f": {"electrons_per_atom": 0.2, "centre_eV": -1.64, "lower_mark_eV": -4.5, "upper_mark_eV": -0.2}, "Ni 3d": {"electrons_per_atom": 8.9, "centre_eV": -1.77, "lower_mark_eV": -2.7, "upper_mark_eV": -0.9}, "Cu 3d": {"electrons_per_atom": 9.7, "centre_eV": -3.07, "lower_mark_eV": -3.7, "upper_mark_eV": -2.2}, "Ga 4s": {"electrons_per_atom": 1.2, "centre_eV": -6.39, "lower_mark_eV": -8.5, "upper_mark_eV": -2.9}, "Ga 4p": {"electrons_per_atom": 2.2, "centre_eV": -2.71, "lower_mark_eV": -6.8, "upper_mark_eV": -0.4}, "Sn 5s": {"electrons_per_atom": 1.4, "centre_eV": -7.59, "lower_mark_eV": -8.8, "upper_mark_eV": -3.2}, "Sn 5p": {"electrons_per_atom": 3.1, "centre_eV": -2.53, "lower_mark_eV": -4.7, "upper_mark_eV": -0.5}}, "states_at_the_fermi_level_per_eV_per_atom": 0.49, "mean_states_per_eV_per_atom_in_ranges_from_the_fermi_level": {"−1.5 to 0 eV": 0.8, "−0.3 to 0 eV": 0.55, "0 to 0.3 eV": 0.45, "0 to 1.5 eV": 0.37}, "shares_at_the_fermi_level_percent": {"La 5d": 29, "Ga 4p": 22, "Ni 3d": 21, "Sn 5p": 13, "La 4f": 3, "Cu 3d": 3, "Ga 4s": 1, "Sn 5s": 1, "the rest": 6}, "states_at_the_fermi_level_per_eV_per_atom_of_its_element": {"La 5d": 0.71, "La 4f": 0.077, "Ni 3d": 0.53, "Cu 3d": 0.075, "Ga 4s": 0.031, "Ga 4p": 0.54, "Sn 5s": 0.029, "Sn 5p": 0.32}}, "structure": {"origin_choice": 2, "cell": {"a": 4.4, "c": 10.015}, "sites": [["La", "2c", 0.25, 0.25, 0.2556], ["Ni", "2c", 0.25, 0.25, 0.6033], ["Cu", "2a", 0.75, 0.25, 0], ["Ga", "2b", 0.75, 0.25, 0.5], ["Sn", "2c", 0.25, 0.25, 0.8555]], "relaxed_in": "r²SCAN", "starting_structure": "a calculated one from the Open Quantum Materials Database"}, "ground_state": {"method": "r²SCAN", "program": "our DFT code", "energy_above_hull_meV_per_atom": 8, "magnetic_order": "none"}, "notes_on_the_results": {"notes": ["Within 1.5 eV of the Fermi level the density of states, per eV and atom and averaged over about 0.1 eV, is highest (1.91) at the lower end of that range. Within 1.5 eV of the Fermi level it is lowest (0.23) at the upper end of that range."]}, "run_times": {"this_property": ["Our DFT code, r²SCAN single point with density of states (10 atoms, 256 k-points, 1,575-point k-mesh for the density of states): 22 s on 16 vCPUs (AMD EPYC)."]}}